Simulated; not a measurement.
{"formula": "CsCa2Br5", "space_group": "Immm", "property": "band gap", "method": {"name": "HSE06, without phonons or spin–orbit coupling, but for the values that name the coupling", "program": "dft"}, "notes": ["Coordinates of k are in the reciprocal axes of the conventional cell."], "structure": {"cell": {"a": 4.432, "b": 7.441, "c": 15.565}, "sites": [["Cs", "2a", 0, 0, 0], ["Ca", "4j", 0.5, 0, 0.3154], ["Br", "2d", 0.5, 0, 0.5], ["Br", "8l", 0, 0.2594, 0.3427]], "relaxed_in": "r²SCAN+rVV10", "starting_structure": "a calculated one from the Alexandria database"}, "values": {"band_gap_eV": 5.21, "gap_type": "indirect", "valence_top_at": "Γ", "conduction_bottom_at": "zone-boundary point k = (0, 0, 1)", "least_direct_gap_eV": 5.32, "least_direct_gap_at": "Γ", "band_gap_with_spin_orbit_eV": 5.11}, "ground_state": {"method": "r²SCAN+rVV10", "program": "dft", "energy_above_hull_meV_per_atom": 24, "band_gap_eV": 4.38, "magnetic_order": "none"}, "notes_on_the_results": {"notes": ["The gap with spin–orbit coupling is HSE06's, less the 0.10 eV that the coupling takes from the gap in r²SCAN on this structure."], "on_the_method": {"known_error": "In our tests on ten ionic halides to which it gave 4 to 6 eV, HSE06 was 1.1 to 2.6 eV narrower than the measured band gap."}}, "run_times": {"this_property": ["HSE06 single point with band energies (8 atoms, 36 k-points, bands at 3 k-points): 13 s on 16 vCPUs (Intel Xeon).", "r²SCAN single point, 2 runs (8 atoms): 4 s (45 k-points) and 12 s (160 k-points) on 4 vCPUs.", "r²SCAN single point with band energies, 2 runs (8 atoms, 45 k-points): 9 s (bands at 62 k-points) and 10 s (bands at 9 k-points) on 4 vCPUs.", "r²SCAN+SOC single point with band energies (8 atoms, 45 k-points, with a search for the band edges over many further k-points): 6 s on 16 vCPUs (Intel Xeon).", "Together these used 7.4 vCPU-minutes.", "Of these, the runs added for a study of the band edges with spin–orbit coupling (methods run: r²SCAN, r²SCAN+SOC) used 3.9 vCPU-minutes.", "A calculation may also rest on runs that weren't added for it."]}}